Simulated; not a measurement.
{"formula": "Sr5Si2N6", "space_group": "C2/c", "property": "Seebeck coefficient against doping and temperature", "of": {"carriers": "electrons"}, "method": {"name": "Boltzmann equation at a constant relaxation time, on HSE06's bands with spin–orbit coupling, as our own script fitted them to its levels and r²SCAN's", "program": "The DFT code and BoltzTraP2 26.3.1", "known_error": "In our only tests with gaps over 1 eV in r²SCAN, on three oxides and TiCoSb, whose gaps reach 2.2 eV, it fell short of all 14 measured coefficients, typically by a third. Our checks add no k-points between the lines that a note describes, so a value can occasionally be off by several times what they show, above all where many bands cross near an edge, as in a supercell."}, "notes": ["Each mass is that of one parabolic band with as many electrons and the same conductivity or Seebeck coefficient.", "The values without an axis are for grains of all orientations side by side. In so low a symmetry the axes are the conductivity's principal ones, which are found anew at each doping and temperature.", "While one sign of carrier conducts, the coefficient depends on how the relaxation time changes with energy, and not on its length. The second set of values has scattering in proportion to the density of states, which in doped crystals missed measurements by more, nearly always falling short, and sometimes had the wrong sign.", "The highest power factor is sought among the dopings of 10¹⁷ to 10²¹ per cm³ that give the coefficient the carriers' own sign, and leave the Fermi level within 0.5 eV of the gap.", "Doping only moves the Fermi level in the static crystal's bands, which is crude at 10²¹ per cm³. Phonon drag and polarons are left out, and whether the crystal can be so doped or so heated isn't calculated.", "The remaining notes are on the crystal's structure and ground state.", "The gap in r²SCAN is typically 20 to 30% too narrow, by our tests."], "caution": "Some of these results are doubtful; see the notes after them.", "structure": {"cell": {"a": 10.138, "b": 6.47, "c": 13.371, "beta": 100.31}, "sites": [["Sr", "4e", 0, 0.1136, 0.25], ["Sr", "8f", 0.0596, 0.2359, 0.9955], ["Sr", "8f", 0.155, 0.4233, 0.7145], ["Si", "8f", 0.2247, 0.3649, 0.4258], ["N", "8f", 0.0653, 0.4485, 0.3745], ["N", "8f", 0.1525, 0.055, 0.6437], ["N", "8f", 0.2226, 0.083, 0.4416]], "relaxed_in": "r²SCAN", "starting_structure": "a calculated one from the Materials Project"}, "values": {"net_doping_per_cm3": [1e+18, 1e+19, 1e+20, 1e+21], "seebeck_coefficient_microvolt_per_K": {"300 K": [-381, -193, -60, null], "600 K": [-473, -278, -112, null], "900 K": [-528, -332, -152, null]}, "seebeck_coefficient_with_scattering_by_density_of_states_microvolt_per_K": {"300 K": [-333, -149, -32, null], "600 K": [-420, -226, -67, null], "900 K": [-470, -274, -98, null]}, "seebeck_coefficient_by_axis_microvolt_per_K": {"best conducting": {"300 K": [-381, -193, -60, null], "600 K": [-473, -278, -111, null], "900 K": [-528, -331, -151, null]}, "second": {"300 K": [-381, -194, -62, null], "600 K": [-475, -281, -115, null], "900 K": [-533, -337, -158, null]}, "third": {"300 K": [-380, -192, -59, null], "600 K": [-471, -276, -108, null], "900 K": [-523, -327, -146, null]}}, "conductivity_over_relaxation_time_1e18_per_ohm_m_s": {"300 K": [0.065, 0.64, 5.7, null], "600 K": [0.061, 0.6, 5.4, null], "900 K": [0.056, 0.55, 5.1, null]}, "conductivity_over_relaxation_time_by_axis_1e18_per_ohm_m_s": {"best conducting": {"300 K": [0.077, 0.76, 6.7, null], "600 K": [0.071, 0.71, 6.4, null], "900 K": [0.066, 0.65, 6.0, null]}, "second": {"300 K": [0.059, 0.59, 5.3, null], "600 K": [0.056, 0.55, 5.1, null], "900 K": [0.052, 0.52, 4.9, null]}, "third": {"300 K": [0.059, 0.58, 5.0, null], "600 K": [0.054, 0.54, 4.8, null], "900 K": [0.049, 0.49, 4.4, null]}}, "fermi_level_above_the_conduction_band_bottom_eV": {"300 K": [-0.05, 0.02, 0.17, null], "600 K": [-0.16, -0.03, 0.15, null], "900 K": [-0.29, -0.1, 0.13, null]}, "conductivity_mass_in_electron_masses": {"300 K": [0.43, 0.44, 0.5, null], "600 K": [0.47, 0.47, 0.52, null], "900 K": [0.5, 0.51, 0.55, null]}, "seebeck_mass_in_electron_masses": {"300 K": [0.42, 0.42, 0.44, null], "600 K": [0.43, 0.43, 0.44, null], "900 K": [0.44, 0.44, 0.45, null]}, "highest_power_factor_over_relaxation_time_1e10_W_per_m_K2_s": {"300 K": 2.6, "600 K": 7.0, "900 K": 12}, "doping_at_that_power_factor_per_cm3": {"300 K": 2e+19, "600 K": 6e+19, "900 K": 1e+20}, "seebeck_coefficient_at_that_power_factor_microvolt_per_K": {"300 K": -136, "600 K": -140, "900 K": -149}, "gap_of_these_bands_eV": 2.48}, "ground_state": {"method": "r²SCAN", "program": "dft", "energy_above_hull_meV_per_atom": 0, "magnetic_order": "none"}, "notes_on_the_results": {"notes": ["The bands are r²SCAN's, corrected by a fit to HSE06's own levels at 34 k-points. Near the edges the fit misses a point that is left out of it by about 2 meV, on average.", "The bands have a gap of 2.48 eV, against a gap of 1.84 eV in r²SCAN with spin–orbit coupling.", "The sums count the calculated bands' states within 1.2 eV of the band edges, with BoltzTraP2's limit on the Fermi function's argument (fd._FD_XMAX) set to 60. For the second set, our script finds the mean squared velocity at each energy in bins of 0.005 meV, on up to eight randomly shifted k-meshes.", "BoltzTraP2 interpolated the bands from 1,084 k-points that symmetry leaves distinct, and misses further points near the edges by about 1 meV. The crystal's lattice planes lie up to 13.2 Å apart, so each k-point near a band edge was put on a line of 16 across the zone, at right angles to those planes. As a check, the sums were repeated with lines of half as many, and with a Fourier series that is smoother from one line to the next, each time with other random shifts. That changes the given tables of Seebeck coefficients and conductivities by 2% or less, with a coefficient's size taken as at least 86 μV/K and at most 500.", "A null Seebeck coefficient at one doping is where the Fermi level would lie over 0.5 eV beyond the gap, which wasn't calculated.", "The remaining notes are on the crystal's structure and ground state.", "Learned potentials relaxed some other structures of this formula and put them higher, and DFT didn't calculate them, so one may still be lower."]}, "run_times": {"this_property": ["r²SCAN+SOC single point with band energies, 6 runs (26 atoms, 24 k-points): from 13 s (bands at 4 k-points) to 1.9 min (bands at 46 k-points) on 16 vCPUs (Intel Xeon), summing to 5.2 min.", "Gaussian-process model of a hybrid's correction to the bands, 3 runs: 1 s each on 4 vCPUs (Intel Xeon), summing to 3 s.", "HSE06+SOC single point with band energies, 3 runs (26 atoms, 9 k-points, light settings): from 99 s (bands at 12 k-points) to 2.9 min (bands at 9 k-points) on 32 vCPUs (Intel Xeon), summing to 6.3 min.", "r²SCAN+SOC single point with band energies, 12 runs (26 atoms, 24 k-points): from 66 s to 4.8 min (both of those: bands at 82 k-points) on 16 vCPUs (Intel Xeon), summing to 24 min.", "BoltzTraP2, band interpolation and Boltzmann transport, 3 runs (26 atoms, 15 bands): from 18 s (548 irreducible k-points) to 32 s (1,084 irreducible k-points) on 4 vCPUs (AMD EPYC), summing to 77 s.", "Together these used 11 vCPU-hours."]}}